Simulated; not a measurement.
{"formula": "Sc2IrPd3Sn4", "space_group": "P-4m2", "property": "relaxed structure and formation energy", "method": {"name": "r²SCAN", "program": "dft", "known_error": "On alloys and other crystals with few anions or none in our tests, it missed measured formation enthalpies by 0.05 eV per atom and volumes by 1.5% on average. Its competing phases and elements may have used any of our builds. Put on one zero, their energies agreed within 0.13 meV per atom in nine of ten, but about one magnetic run in fifty ended in another state."}, "notes": ["The values with spin–orbit coupling rest on a further run, with no atom moved. All the others leave it out.", "The hull is built from a list of measured and predicted phases of these elements, in the same method. Most of those were relaxed by a learned potential and then loosely by DFT, which in a few left the potential's cell as it was.", "In our tests the cohesive energies of 22 transition metals missed by 0.4 eV per atom on average, and a compound carries its elements' errors in proportion.", "The states at the Fermi level are averaged over about 0.1 eV.", "A label such as Pd1 counts that element's sites, in the structure's order.", "Our list of phases has no other structure of this formula, so none was compared.", "r²SCAN puts grey tin, the reference for Sn, about 0.1 eV per atom too far below white tin, the metal (against the real difference in Mehl et al., arXiv:2010.07168). So a metal's formation energy can be about 0.1 eV too high for each Sn atom, as our fit to measured intermetallics also finds, with a wide scatter. That changes its energy above the hull only where elemental Sn is a competing phase."], "caution": "Some of these results are doubtful; see the notes after them.", "structure": {"cell": {"a": 4.232, "c": 11.572}, "sites": [["Sc", "2g", 0, 0.5, 0.2029], ["Pd", "1a", 0, 0, 0], ["Pd", "2g", 0, 0.5, 0.6425], ["Ir", "1b", 0.5, 0.5, 0], ["Sn", "1c", 0.5, 0.5, 0.5], ["Sn", "1d", 0, 0, 0.5], ["Sn", "2g", 0, 0.5, 0.8616]], "relaxed_in": "r²SCAN", "before_relaxation": {"source": "a guess, made by putting other elements into a known structure and scaling its cell", "space_group": "P-4m2", "cell": {"a": 4.303, "c": 10.787}, "sites": [["Sc", "2g", 0, 0.5, 0.2595], ["Pd", "1a", 0, 0, 0], ["Pd", "2g", 0, 0.5, 0.6272], ["Ir", "1b", 0.5, 0.5, 0], ["Sn", "1c", 0.5, 0.5, 0.5], ["Sn", "1d", 0, 0, 0.5], ["Sn", "2g", 0, 0.5, 0.8569]]}}, "values": {"formation_energy_eV_per_atom": -0.491, "energy_above_hull_meV_per_atom": 240, "cohesive_energy_eV_per_atom": 4.54, "band_gap_eV": 0.0, "states_at_fermi_level_per_eV_per_atom": 0.62, "unenhanced_sommerfeld_coefficient_mJ_per_K2_per_mol_of_atoms": 1.47, "density_g_per_cm3": 8.62, "volume_Å3_per_atom": 20.72, "magnetic_order": "none", "formation_energy_with_spin_orbit_eV_per_atom": -0.486, "band_gap_with_spin_orbit_eV": 0.0, "states_at_fermi_level_with_spin_orbit_per_eV_per_atom": 0.62, "dimensions_of_bonding": 3, "is_polar": false, "nearest_neighbours_Å": {"Pd–Sn": 2.53, "Ir–Sn": 2.65, "Sc–Sn": 3.08}, "neighbours": {"Sc": "4 Sn at 3.08 Å, 6 Pd (2 at 3.16 and 4 at 3.49 Å) and 2 Ir at 3.16 Å", "Pd1": "4 Sn at 2.65 Å, 4 Ir at 2.99 Å and 4 Sc at 3.16 Å [cuboctahedron]", "Pd2": "5 Sn (1 at 2.53 and 4 at 2.68 Å) and 4 Sc at 3.49 Å", "Ir": "4 Sn at 2.65 Å, 4 Pd at 2.99 Å and 4 Sc at 3.16 Å [cuboctahedron]", "Sn1 and Sn2": "4 Pd at 2.68 Å and 4 Sn at 2.99 Å", "Sn3": "3 Pd (1 at 2.53 and 2 at 2.65 Å), 2 Ir at 2.65 Å and 4 Sc at 3.08 Å"}, "lowest_mixture_of_other_formulas": [{"formula": "Sc3Ir2PdSn3", "space_group": "P-62m", "share_of_atoms": 0.45, "formation_energy_eV_per_atom": -0.882, "structure_is_from": "OQMD"}, {"formula": "PdSn", "space_group": "Pnma", "share_of_atoms": 0.4, "formation_energy_eV_per_atom": -0.503, "structure_is_from": "the Materials Project"}, {"formula": "ScPdSn", "space_group": "P-62c", "share_of_atoms": 0.15, "formation_energy_eV_per_atom": -0.879, "structure_is_from": "the Materials Project"}], "energy_above_that_mixture_meV_per_atom": 240}, "notes_on_the_results": {"notes": ["DFT reaches this structure both by itself and after a learned potential has taken the relaxation's first steps. No distortion of lower symmetry was looked for, except any that an order of spins or orbitals brings, so the crystal may be unstable against one.", "The crystal's relaxation moved far from the starting structure.", "The formation energy is relative to hcp Sc (ferromagnetic in r²SCAN, unlike the real metal; the moments lower that metal by about 40 meV per Sc atom), fcc Ir, fcc Pd (ferromagnetic in r²SCAN, unlike the real metal; the moments lower that metal by about 10 meV per Pd atom) and grey Sn.", "No lower state came from starting with parallel or opposed spins."]}, "run_times": {"relaxation_and_ground_state": ["The learned potential PET-MAD, first guess at the structure, which DFT may not use (10 atoms): 11 s on 4 vCPUs (Intel Xeon).", "r²SCAN single point, 10 runs: from 11 s (10 atoms, 144 k-points, light settings) to 55 s (20 atoms, 72 k-points, spin-polarised, light settings) on 4 vCPUs (AMD EPYC), summing to 4.7 min.", "r²SCAN single point, 2 runs (20 atoms, 72 k-points, spin-polarised, light settings): 19 to 25 s each on 16 vCPUs (AMD EPYC).", "r²SCAN relaxation, 2 runs (10 atoms, 196 k-points): 15 s (7 steps) and 23 s (10 steps) on 16 vCPUs (AMD EPYC).", "r²SCAN relaxation, 2 runs (10 atoms, 100 k-points): 14 s (2 steps) and 25 s (8 steps) on 4 vCPUs (AMD EPYC).", "r²SCAN single point with band energies (10 atoms, 256 k-points, bands at 121 k-points): 11 s on 16 vCPUs (AMD EPYC).", "r²SCAN single point with density of states (10 atoms, 147 k-points, 1,176-point k-mesh for the density of states): 12 s on 16 vCPUs (AMD EPYC).", "r²SCAN+SOC single point with density of states (10 atoms, 147 k-points, 1,176-point k-mesh for the density of states): 38 s on 16 vCPUs (AMD EPYC).", "Together these used 60 vCPU-minutes."]}}